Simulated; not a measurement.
{"material": "amorphous SiO₂/largely crystalline HfO₂ with an oxide layer of 50% Al and 50% Ti, at 3.6×10¹⁴ cations/cm²", "family": "thinner and thicker dipole layers between amorphous silica and largely crystalline hafnia", "design": {"dopant": "Al", "codopant": "Ti", "share": 50, "cations": 4}, "added_cations_1e14_per_cm2": {"Al": 1.81, "Ti": 1.81}, "method": "Learned potentials made this structure. NEP89 quenched the two films, and PET-MAD relaxed them, and then, with every mass set to 25 u, melted the middle of the stack at 5000 K, held it at 3200 K for 4.5 ps, cooled it to 1400 K in 9 ps and then to 100 K, and relaxed it. r²SCAN at 500 eV (PAW, Γ point, dipole correction) then relaxed it for up to 12 steps, towards 0.12 eV/Å. Atoms tagged 0 stayed where the potentials put them, and those tagged 2 moved as one body. The undoped stacks' and crystalline oxides' values were calculated beforehand in the DFT code, with the same PAW files. A threshold shift is the vacuum step of a blank, which is the same stack with a layer of HfO₂, less this stack's. The blank's layer has as many cations as this one. What HSE06 adds to the blank is taken from a blank with eight. No cell was tested for whether bonds still join the silica to the hafnia.", "check_against_measurements": "At this dose the method failed its check. With La, Al and Y, mean shifts from the blank were 0.165 V off, where predicting no shift gives 0.166, though the three came out in the measured order. From the stack with no layer, which wasn't the check's zero, they were 0.05 V off. The measured values were interpolated or scaled from other doses, and the other elements and quantities are unchecked at this one. Measured with Al alone, in other stacks: +40 mV for each 10¹⁴/cm² (Suarez-Segovia et al., IEEE Electron Device Letters), and +0.12 V for 0.56 nm of its oxide (Zheng et al., IEEE Transactions on Electron Devices, 2022). Measured with Ti alone, in other stacks: about +0.25 V for 1 nm of its oxide (Maeng et al., Applied Physics Letters 96, 082905, 2010).", "limits": "There is no silicon channel, gate metal or fixed charge, and the layer was put at the interface by hand. The potentials have no explicit long-range electrostatics. PET-MAD's energies favour large dipoles more than r²SCAN's do, so it probably exaggerates differences between layers. The slab's free faces can set its gap. The melt's height is fixed by an assumed volume for each oxide, which the added thickness mostly repeats.", "note": "This is one small glass. Its step scatters from glass to glass by 0.6 to 1.2 V, depending on the layer, so only the mean of many is a prediction. A state's shares are as the DFT code divides it among the atoms, and another division would give other shares.", "zero_of_the_shifts": "The blank only adds HfO₂ to HfO₂, which should shift nothing, yet its vacuum step lies 0.21 ± 0.05 V from that of the stack with no layer, for an unknown cause. So the zero of these shifts is unsure by about that much, and those from the blank were mostly more negative than the measured ones.", "threshold_shift_of_all_cells_V": {"mean": 0.027, "standard_error": 0.071, "cells": 127, "mean_from_the_stack_with_no_layer": 0.244}, "r2SCAN": {"vacuum_step_hafnia_less_silica_eV": -1.53, "slab_gap_eV": 3.146, "highest_filled_state_shares": {"O": 0.95, "Si": 0.0, "Hf": 0.05, "Ti": 0.0, "Al": 0.0}, "lowest_empty_state_shares": {"O": 0.2, "Si": 0.0, "Hf": 0.04, "Ti": 0.76, "Al": 0.0}, "threshold_shift_V": -0.202, "largest_force_left_eV_per_angstrom": 0.108, "dopants": {"Al": {"effective_coordination_number": 3.87, "oxygen_bond_angstrom": 1.778, "share_of_its_oxygens_on_Si": 0.43, "share_of_its_oxygens_on_Hf": 0.71}, "Ti": {"effective_coordination_number": 4.53, "oxygen_bond_angstrom": 1.902, "share_of_its_oxygens_on_Si": 0.0, "share_of_its_oxygens_on_Hf": 1.0}}, "Si_O_Si_bridges": 43, "oxygens_on_one_Si": 10, "O_O_bonds": 0}, "structure_from_the_learned_potentials": {"cell_angstrom": [10.5, 10.5, 28.0], "elements": "O O O O Si O O Si Si Si O O Si O O O O Si Si O O O O O Si Si O Si O O O O O Si Si Si O Si Si Si Si O O O O O O Si O O O O O O O O O O Si Si Si O O Si O O Si O O O Si O O O O O Hf O O Hf O O O O Hf O O O O O O O Hf O Hf O Hf O O Hf O O Hf Hf Hf Hf O Hf Hf O O Hf O O Hf O O O O O O Hf Hf O Hf O O O O O Hf Hf Hf O O Hf O Hf O O Hf O O O O O Ti O O Ti Al O O O Al", "tags": "10110100000110001001000101100101011111111000110110010101111011101001000121111222212212211111221112221112111221121212212121112112121222221221122211111111111", "positions_angstrom": [[2.867, 7.074, 10.218], [8.428, 9.501, 7.626], [1.207, 2.515, 9.853], [1.48, 5.826, 13.53], [6.46, 1.243, 6.149], [7.332, 6.896, 11.97], [7.334, 5.438, 5.866], [0.918, 10.482, 6.664], [5.293, 10.36, 8.394], [8.407, 6.592, 6.325], [3.147, 2.494, 6.232], [9.692, 5.801, 12.309], [6.683, 8.173, 11.217], [2.041, 4.934, 6.203], [6.105, 4.55, 8.116], [6.341, 0.931, 7.742], [5.233, 0.152, 9.989], [0.314, 2.493, 8.476], [7.405, 8.448, 8.321], [1.865, 9.713, 10.524], [0.814, 1.424, 7.386], [8.409, 8.034, 5.494], [5.873, 8.886, 7.933], [4.686, 5.149, 10.359], [0.693, 5.272, 7.07], [5.221, 9.63, 13.335], [5.36, 1.931, 12.155], [3.574, 0.929, 6.278], [9.287, 2.164, 8.869], [5.33, 2.708, 9.731], [3.861, 0.274, 7.753], [3.798, 9.709, 12.515], [2.281, 0.068, 5.766], [0.611, 9.37, 9.511], [1.008, 5.502, 15.079], [0.641, 5.125, 12.306], [4.154, 6.334, 12.592], [1.365, 6.63, 9.816], [9.023, 1.202, 10.173], [8.347, 6.251, 13.065], [2.252, 10.085, 12.073], [7.872, 6.982, 7.817], [10.147, 10.115, 5.715], [5.003, 0.852, 5.48], [6.436, 9.435, 12.241], [0.297, 7.844, 9.965], [0.218, 3.897, 7.735], [5.864, 1.516, 10.672], [1.914, 1.179, 12.044], [9.927, 5.966, 6.299], [1.153, 6.205, 8.298], [5.261, 7.705, 10.638], [7.592, 0.254, 5.489], [1.397, 9.394, 13.29], [3.555, 4.084, 8.243], [7.469, 1.251, 10.557], [0.544, 6.959, 15.709], [4.762, 4.211, 14.782], [0.865, 2.235, 11.435], [6.264, 4.364, 6.484], [4.197, 6.552, 10.99], [9.829, 10.31, 9.85], [1.13, 5.38, 10.801], [4.898, 4.13, 9.157], [9.817, 1.762, 11.479], [6.743, 2.852, 6.035], [3.355, 4.049, 6.618], [0.886, 3.512, 12.463], [0.94, 9.397, 7.868], [4.732, 4.597, 5.929], [8.635, 9.6, 6.017], [7.57, 8.581, 9.931], [4.484, 9.494, 20.705], [8.469, 5.937, 16.876], [7.779, 8.78, 16.487], [7.673, 3.331, 16.289], [4.58, 6.239, 14.524], [7.252, 0.747, 22.465], [1.955, 9.492, 20.499], [0.712, 2.494, 22.087], [7.252, 7.75, 22.476], [3.117, 8.004, 18.831], [7.252, 4.243, 22.471], [4.809, 4.248, 22.513], [4.753, 2.285, 14.016], [4.809, 7.742, 22.516], [4.488, 2.496, 20.7], [8.178, 4.204, 18.916], [8.314, 0.807, 17.921], [2.596, 9.533, 16.739], [5.76, 4.404, 18.073], [5.564, 8.292, 14.296], [5.957, 2.495, 22.094], [9.731, 9.493, 20.708], [1.228, 2.699, 15.267], [10.405, 4.328, 14.991], [7.04, 2.701, 18.014], [4.81, 0.746, 22.516], [7.204, 6.003, 20.516], [5.956, 9.494, 22.097], [3.055, 3.945, 18.706], [2.77, 2.181, 16.732], [9.523, 7.653, 17.152], [0.707, 5.995, 22.09], [4.016, 4.074, 16.922], [1.489, 9.266, 18.49], [0.38, 7.686, 18.545], [3.369, 7.744, 20.985], [5.952, 5.995, 22.097], [0.021, 9.419, 16.625], [7.805, 4.925, 13.788], [8.616, 7.746, 20.998], [0.543, 0.59, 18.57], [7.202, 9.496, 20.512], [4.072, 7.959, 17.155], [4.486, 5.996, 20.697], [10.065, 4.248, 22.518], [8.279, 7.816, 18.827], [2.006, 7.748, 22.463], [5.865, 0.857, 18.593], [9.732, 5.998, 20.704], [1.775, 2.344, 18.479], [6.857, 9.428, 18.242], [3.166, 0.765, 18.841], [3.372, 4.246, 20.982], [3.143, 7.661, 15.128], [2.862, 2.236, 14.17], [1.959, 2.497, 20.499], [2.183, 4.656, 15.839], [2.006, 4.241, 22.456], [1.498, 8.779, 15.152], [3.374, 0.745, 20.982], [8.62, 4.246, 20.997], [10.066, 0.746, 22.516], [9.735, 2.498, 20.704], [0.711, 9.492, 22.089], [5.301, 0.374, 14.361], [8.623, 0.746, 20.994], [2.006, 0.742, 22.453], [0.077, 1.085, 15.279], [7.079, 5.91, 18.45], [1.956, 6.001, 20.503], [10.063, 7.743, 22.52], [7.208, 2.5, 20.51], [0.224, 2.653, 17.228], [6.432, 6.281, 15.479], [9.978, 0.886, 17.032], [8.551, 7.453, 14.174], [5.22, 9.671, 16.946], [4.442, 0.802, 17.425], [7.78, 4.891, 15.524], [4.181, 6.049, 16.667], [5.819, 7.626, 18.282], [5.23, 2.284, 16.615], [7.13, 7.882, 15.097]]}, "structure_after_r2SCAN": {"cell_angstrom": [10.5, 10.5, 28.0], "elements": "O O O O Si O O Si Si Si O O Si O O O O Si Si O O O O O Si Si O Si O O O O O Si Si Si O Si Si Si Si O O O O O O Si O O O O O O O O O O Si Si Si O O Si O O Si O O O Si O O O O O Hf O O Hf O O O O Hf O O O O O O O Hf O Hf O Hf O O Hf O O Hf Hf Hf Hf O Hf Hf O O Hf O O Hf O O O O O O Hf Hf O Hf O O O O O Hf Hf Hf O O Hf O Hf O O Hf O O O O O Ti O O Ti Al O O O Al", "tags": "10110100000110001001000101100101011111111000110110010101111011101001000121111222212212211111221112221112111221121212212121112112121222221221122211111111111", "positions_angstrom": [[2.852, 7.103, 10.103], [8.428, 9.501, 7.626], [1.205, 2.533, 9.843], [1.329, 5.81, 13.501], [6.46, 1.243, 6.149], [7.248, 6.844, 11.86], [7.334, 5.438, 5.866], [0.918, 10.482, 6.664], [5.293, 10.36, 8.394], [8.407, 6.592, 6.325], [3.147, 2.494, 6.232], [9.58, 5.707, 12.202], [6.64, 8.173, 11.173], [2.041, 4.934, 6.203], [6.105, 4.55, 8.116], [6.341, 0.931, 7.742], [5.222, 0.141, 9.986], [0.314, 2.493, 8.476], [7.405, 8.448, 8.321], [1.866, 9.726, 10.417], [0.814, 1.424, 7.386], [8.409, 8.034, 5.494], [5.873, 8.886, 7.933], [4.709, 5.179, 10.331], [0.693, 5.272, 7.07], [5.125, 9.575, 13.261], [5.33, 1.882, 12.151], [3.574, 0.929, 6.278], [9.287, 2.164, 8.869], [5.3, 2.707, 9.741], [3.861, 0.274, 7.753], [3.729, 9.671, 12.417], [2.281, 0.068, 5.766], [0.575, 9.364, 9.481], [0.755, 5.419, 14.999], [0.556, 5.093, 12.25], [3.981, 6.339, 12.473], [1.342, 6.645, 9.8], [8.994, 1.191, 10.153], [8.219, 6.139, 12.943], [2.2, 10.055, 11.973], [7.872, 6.982, 7.817], [10.147, 10.115, 5.715], [5.003, 0.852, 5.48], [6.404, 9.398, 12.238], [0.266, 7.846, 9.972], [0.218, 3.897, 7.735], [5.84, 1.507, 10.666], [1.869, 1.144, 11.989], [9.927, 5.966, 6.299], [1.153, 6.205, 8.298], [5.211, 7.752, 10.587], [7.592, 0.254, 5.489], [1.28, 9.324, 13.108], [3.555, 4.084, 8.243], [7.446, 1.247, 10.544], [0.315, 6.868, 15.626], [4.497, 4.166, 14.654], [0.835, 2.212, 11.398], [6.264, 4.364, 6.484], [4.157, 6.58, 10.895], [9.8, 10.299, 9.839], [1.14, 5.399, 10.798], [4.898, 4.13, 9.157], [9.79, 1.753, 11.459], [6.743, 2.852, 6.035], [3.355, 4.049, 6.618], [0.852, 3.485, 12.438], [0.94, 9.397, 7.868], [4.732, 4.597, 5.929], [8.635, 9.6, 6.017], [7.567, 8.597, 9.925], [4.061, 9.38, 20.486], [8.228, 5.802, 16.708], [7.485, 8.674, 16.313], [7.344, 3.208, 16.06], [4.341, 6.167, 14.39], [6.83, 0.634, 22.245], [1.532, 9.378, 20.279], [0.29, 2.38, 21.868], [6.83, 7.636, 22.257], [2.734, 7.905, 18.614], [6.829, 4.129, 22.252], [4.386, 4.134, 22.294], [4.635, 2.215, 13.998], [4.386, 7.628, 22.296], [4.065, 2.382, 20.48], [7.828, 4.082, 18.693], [7.957, 0.707, 17.661], [2.287, 9.473, 16.529], [5.429, 4.28, 17.89], [5.365, 8.193, 14.178], [5.535, 2.381, 21.874], [9.308, 9.38, 20.488], [0.997, 2.598, 15.032], [10.148, 4.267, 14.801], [6.71, 2.586, 17.79], [4.388, 0.633, 22.296], [6.781, 5.889, 20.296], [5.533, 9.38, 21.877], [2.687, 3.846, 18.522], [2.436, 2.076, 16.573], [9.223, 7.558, 16.965], [0.284, 5.881, 21.87], [3.705, 3.992, 16.765], [1.142, 9.211, 18.263], [0.008, 7.662, 18.406], [2.947, 7.631, 20.765], [5.529, 5.882, 21.877], [-0.29, 9.321, 16.406], [7.618, 4.814, 13.607], [8.194, 7.632, 20.779], [0.157, 0.518, 18.323], [6.779, 9.382, 20.292], [3.748, 7.874, 16.981], [4.064, 5.883, 20.477], [9.642, 4.134, 22.299], [7.915, 7.696, 18.623], [1.583, 7.634, 22.243], [5.495, 0.783, 18.415], [9.31, 5.884, 20.484], [1.39, 2.27, 18.256], [6.524, 9.326, 18.036], [2.764, 0.647, 18.633], [2.95, 4.132, 20.762], [2.897, 7.608, 14.969], [2.74, 2.134, 14.099], [1.536, 2.383, 20.279], [1.879, 4.526, 15.76], [1.583, 4.128, 22.236], [1.239, 8.689, 14.959], [2.952, 0.631, 20.763], [8.198, 4.133, 20.777], [9.643, 0.632, 22.297], [9.312, 2.384, 20.485], [0.288, 9.378, 21.869], [5.197, 0.288, 14.307], [8.2, 0.632, 20.774], [1.583, 0.629, 22.233], [-0.116, 0.962, 15.038], [6.749, 5.802, 18.217], [1.534, 5.887, 20.284], [9.641, 7.629, 22.301], [6.785, 2.387, 20.29], [-0.13, 2.557, 16.958], [6.208, 6.146, 15.332], [9.647, 0.795, 16.76], [8.391, 7.299, 14.108], [4.89, 9.588, 16.782], [4.089, 0.709, 17.246], [7.556, 4.775, 15.34], [3.89, 5.959, 16.502], [5.482, 7.526, 18.07], [4.903, 2.175, 16.379], [6.91, 7.736, 14.94]]}, "run_times": ["melt and quench of 2 cells with the learned potential PET-MAD, 64 runs (155 atoms): 1,878 to 4,129 s each on 4 vCPUs (AMD EPYC, Intel Xeon).", "r²SCAN relaxation, 128 runs (155 atoms): 105 to 705 s each on 16 vCPUs (AMD EPYC, Intel Xeon).", "HSE06 single point, 4 runs (155 atoms): 358 to 824 s each on 16 vCPUs (AMD EPYC, Intel Xeon)."]}